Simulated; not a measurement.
{"formula": "BaSr3Ir", "space_group": "P2_1", "property": "surface energy and work function", "of": {"face": "(1 0 0)", "termination": "2 Sr, with Ir at 1.34 Å beneath it as cut"}, "method": {"name": "r²SCAN+rVV10 on a slab", "program": "dft", "known_error": "In our r²SCAN tests, work functions were 0.2 eV too low on average and up to 0.7 (37 faces of 16 crystals), and five elements' mean surface energies within 21% of measurement; compounds' are untested."}, "notes": ["The surface stress is rough: in our test on one face of a metal, it went from 0.8 to 1.9 N/m with the mesh and the thickness.", "Layers, chains or molecules can stay where the learned potential left them, with forces under the limit, so the outer atoms' moves are unsure.", "The cut breaks 3.2 Sr–Ir (3.01 Å) bonds per nm², for the two new faces together.", "The slab is bare and stoichiometric. A learned potential (PET-OMat) chose its cut and starting positions, from which r²SCAN+rVV10 relaxed it. A reconstruction may have been missed, and no other thickness was tried.", "The values leave out spin–orbit coupling."], "structure": {"cell": {"a": 7.368, "b": 7.115, "c": 8.672, "beta": 89.86}, "sites": [["Ba", "2a", 0.0835, 0, 0.3619], ["Sr", "2a", 0.0694, 0.0185, 0.8865], ["Sr", "2a", 0.4243, 0.5517, 0.3593], ["Sr", "2a", 0.43, 0.5371, 0.8878], ["Ir", "2a", 0.2448, 0.7829, 0.1293]], "relaxed_in": "r²SCAN+rVV10", "starting_structure": "a calculated one from the Open Quantum Materials Database", "slab": {"atoms": 20, "thickness_A": 14.7, "surface_cell": {"a": 7.11, "b": 8.67, "gamma": 90.0}}}, "values": {"surface_energy_J_per_m2": 0.63, "work_function_eV": 2.56, "tensile_surface_stress_averaged_over_directions_N_per_m": 0.3, "outer_atoms_move_out_from_slab_middle_A": {"Sr": -0.09}}, "ground_state": {"method": "r²SCAN+rVV10", "program": "dft", "energy_above_hull_meV_per_atom": 16, "magnetic_order": "none"}, "notes_on_the_results": {"notes": ["Another cut of this face gives 0.61 J/m²."]}, "run_times": {"this_property": ["The learned potential PET-OMat, first guess at the structure, which DFT may not use (10 atoms): 9 s on 4 vCPUs (Intel Xeon).", "The learned potential PET-OMat, screening and relaxations of candidate slabs, 3 runs (at most 112 atoms): from 48 s (1 face) to 4.3 min (14 faces) on 16 vCPUs, summing to 6.3 min.", "r²SCAN+rVV10 relaxation in a fixed cell, 5 runs (cell with vacuum): from 28 s (20 atoms, 30 k-points, 4 steps) to 19 min (60 atoms, 12 k-points, 11 steps) on 16 vCPUs, summing to 30 min.", "r²SCAN+rVV10 single point, 9 runs: from 49 s (10 atoms, 480 k-points) to 5.9 min (60 atoms, 20 k-points, cell with vacuum) on 16 vCPUs (Intel Xeon), summing to 18 min.", "Together these used 15 vCPU-hours.", "These runs were for 5 cuts of its faces together."]}}